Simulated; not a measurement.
{"series": "Exchange of hydroxide, oxide or water for C₂H₆O₂, to give Si(IV) with 1 × ethylene glycol, at a net charge of q", "what_changes": "the net charge q, by protons", "about": "These values are gathered from the members' own records, and the series may have further members that aren't given here. A pair of members is compared in the methods that have both. The methods disagree on it if two put it in opposite orders, each by more than any stated margin, and it's otherwise too close to tell if one is within that margin. Signs are counted likewise. A percentage is null where the mean size is within the margin. Agreement between methods doesn't show that they're right.", "quantities": [{"quantity": "log₁₀ K of exchange, with 12 outer waters", "methods_and_checks": ["Single points in def2-TZVPD and SMD water, with any CCSD(T) in a local approximation (DLPNO) and near its basis limit, on B3LYP-D4's structures and vibrations of the lowest forms that a learned potential proposed, at 25 °C. Any CCSD(T) has ωB97M-V's outer waters. All methods share their arrangements, which scatter by about 6 kJ/mol a solute, so small differences between members may be chance. We found too few measured constants of this sort to check it. As a rough guide, this is the check of our binding constants. Against 553 binding constants that were measured, or follow from measured constants, ωB97M-V's values with 12 outer waters were 2.5 powers of ten off on average (50% of their mean size), with a mean error of +1.8."], "members": [{"member": "q = 0", "note": "[Si(OH)₄] + C₂H₆O₂ ⇌ [Si(C₂H₅O₂)(OH)₃] + H₂O.", "ωB97M-V": -1.7, "PBE0-D3(BJ)": -1.9, "r²SCAN-D4": -2.2, "CCSD(T)": -1.6}, {"member": "q = −1", "note": "[SiO(OH)₃]⁻ + C₂H₆O₂ ⇌ [SiO(C₂H₅O₂)(OH)₂]⁻ + H₂O.", "ωB97M-V": 0.1, "PBE0-D3(BJ)": 0.4, "r²SCAN-D4": -0.1, "CCSD(T)": 0.2}, {"member": "q = −2", "note": "[SiO₂(OH)₂]²⁻ + C₂H₆O₂ ⇌ [SiO₂(C₂H₅O₂)(OH)]²⁻ + H₂O.", "ωB97M-V": 0.7, "PBE0-D3(BJ)": 0.9, "r²SCAN-D4": 0.4, "CCSD(T)": 0.5}], "agreement": {"margin": 0.5, "all methods": {"on_each_member's_sign": {"agree": 1, "disagree": 0, "too_close_to_tell": 2}, "on_each_pair's_order": {"agree": 2, "disagree": 0, "too_close_to_tell": 1}}, "PBE0-D3(BJ) against ωB97M-V": {"on_each_member's_sign": {"agree": 2, "disagree": 0, "too_close_to_tell": 1}, "on_each_pair's_order": {"agree": 2, "disagree": 0, "too_close_to_tell": 1}, "mean_difference": 0.1, "mean_absolute_difference_as_percent_of_the_mean_size": 28.0, "mean_absolute_difference_in_changes_between_members_as_percent_of_their_mean_size": 20.8}, "r²SCAN-D4 against ωB97M-V": {"on_each_member's_sign": {"agree": 1, "disagree": 0, "too_close_to_tell": 2}, "on_each_pair's_order": {"agree": 2, "disagree": 0, "too_close_to_tell": 1}, "mean_difference": -0.333, "mean_absolute_difference_as_percent_of_the_mean_size": 40.0, "mean_absolute_difference_in_changes_between_members_as_percent_of_their_mean_size": 12.5}, "CCSD(T) against ωB97M-V": {"on_each_member's_sign": {"agree": 1, "disagree": 0, "too_close_to_tell": 2}, "on_each_pair's_order": {"agree": 2, "disagree": 0, "too_close_to_tell": 1}, "mean_difference": 0.0, "mean_absolute_difference_as_percent_of_the_mean_size": 16.0, "mean_absolute_difference_in_changes_between_members_as_percent_of_their_mean_size": 12.5}}}, {"quantity": "log₁₀ K of exchange, with no outer waters", "methods_and_checks": ["Single points in def2-TZVPD and SMD water, with any CCSD(T) in a local approximation (DLPNO) and near its basis limit, on B3LYP-D4's structures and vibrations of the lowest forms that a learned potential proposed, at 25 °C. Each species' form was chosen by ωB97M-V, allowing for outer waters, and so needn't be its lowest without them, or in another method. We found too few measured constants of this sort to check it. As a rough guide, this is the check of our binding constants. Against 553 binding constants that were measured, or follow from measured constants, ωB97M-V's values with no outer waters were 9.3 powers of ten off on average (185% of their mean size), with a mean error of +9.3."], "members": [{"member": "q = 0", "note": "[Si(OH)₄] + C₂H₆O₂ ⇌ [Si(C₂H₅O₂)(OH)₃] + H₂O.", "ωB97M-V": -1.7, "PBE0-D3(BJ)": -1.8, "r²SCAN-D4": -1.7, "LC-ωPBE-D3(BJ)": -1.8, "CCSD(T)": -1.6}, {"member": "q = −1", "note": "[SiO(OH)₃]⁻ + C₂H₆O₂ ⇌ [SiO(C₂H₅O₂)(OH)₂]⁻ + H₂O.", "ωB97M-V": 0.0, "PBE0-D3(BJ)": 0.4, "r²SCAN-D4": 0.7, "LC-ωPBE-D3(BJ)": 0.2, "CCSD(T)": 0.1}, {"member": "q = −2", "note": "[SiO₂(OH)₂]²⁻ + C₂H₆O₂ ⇌ [SiO₂(C₂H₅O₂)(OH)]²⁻ + H₂O.", "ωB97M-V": 1.6, "PBE0-D3(BJ)": 2.2, "r²SCAN-D4": 2.7, "LC-ωPBE-D3(BJ)": 1.7, "CCSD(T)": 1.4}], "agreement": {"margin": 0.5, "all methods": {"on_each_member's_sign": {"agree": 2, "disagree": 0, "too_close_to_tell": 1}, "on_each_pair's_order": {"agree": 3, "disagree": 0}}, "PBE0-D3(BJ) against ωB97M-V": {"on_each_member's_sign": {"agree": 2, "disagree": 0, "too_close_to_tell": 1}, "on_each_pair's_order": {"agree": 3, "disagree": 0}, "mean_difference": 0.3, "mean_absolute_difference_as_percent_of_the_mean_size": 33.3, "mean_absolute_difference_in_changes_between_members_as_percent_of_their_mean_size": 21.2}, "r²SCAN-D4 against ωB97M-V": {"on_each_member's_sign": {"agree": 2, "disagree": 0, "too_close_to_tell": 1}, "on_each_pair's_order": {"agree": 3, "disagree": 0}, "mean_difference": 0.6, "mean_absolute_difference_as_percent_of_the_mean_size": 54.5, "mean_absolute_difference_in_changes_between_members_as_percent_of_their_mean_size": 33.3}, "LC-ωPBE-D3(BJ) against ωB97M-V": {"on_each_member's_sign": {"agree": 2, "disagree": 0, "too_close_to_tell": 1}, "on_each_pair's_order": {"agree": 3, "disagree": 0}, "mean_difference": 0.0667, "mean_absolute_difference_as_percent_of_the_mean_size": 12.1, "mean_absolute_difference_in_changes_between_members_as_percent_of_their_mean_size": 9.1}, "CCSD(T) against ωB97M-V": {"on_each_member's_sign": {"agree": 2, "disagree": 0, "too_close_to_tell": 1}, "on_each_pair's_order": {"agree": 3, "disagree": 0}, "mean_difference": 0.0, "mean_absolute_difference_as_percent_of_the_mean_size": 12.1, "mean_absolute_difference_in_changes_between_members_as_percent_of_their_mean_size": 9.1}}}, {"quantity": "the product's shortest bond from the centre to that ligand, in Å", "methods_and_checks": ["B3LYP-D4 in C-PCM water, with no outer waters. Each species' form was chosen by ωB97M-V, allowing for outer waters, and so needn't be its lowest without them, or in another method."], "members": [{"member": "q = 0", "note": "In [Si(C₂H₅O₂)(OH)₃].", "B3LYP-D4": 1.633}, {"member": "q = −1", "note": "In [SiO(C₂H₅O₂)(OH)₂]⁻.", "B3LYP-D4": 1.666}, {"member": "q = −2", "note": "In [SiO₂(C₂H₅O₂)(OH)]²⁻.", "B3LYP-D4": 1.711}]}]}